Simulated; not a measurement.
{"formula": "Zr2NbRu3", "space_group": "Cmmm", "property": "electric field gradients and quadrupole couplings", "method": {"name": "r²SCAN", "program": "dft", "known_error": "In our tests on 74 crystals, 83 quadrupole couplings of various elements lay typically 10% from the measured ones, and within 25% four times in five, though small ones can be far off."}, "notes": ["The gradients are for atoms at rest. Vzz is the tensor's principal value of largest size. A coupling is the size of eQVzz/h, for the isotope's tabulated quadrupole moment Q (Stone, IAEA, INDC(NDS)-0833, 2021). A site's number counts its element's sites in the structure's order."], "caution": "Some of these results are doubtful; see the notes after them.", "structure": {"cell": {"a": 4.568, "b": 13.665, "c": 3.22}, "sites": [["Zr", "4i", 0, 0.335, 0], ["Nb", "2a", 0, 0, 0], ["Ru", "2c", 0.5, 0, 0.5], ["Ru", "4j", 0, 0.1626, 0.5]], "relaxed_in": "r²SCAN", "starting_structure": "a calculated one from the Alexandria database"}, "values": {"sites": {"Zr": {"Vzz_1e21_V_per_m2": -0.77, "asymmetry": 0.54, "isotope": "91Zr", "quadrupole_coupling_size_MHz": 3.29, "highest_NQR_line_MHz": 0.94}, "Nb": {"Vzz_1e21_V_per_m2": 0.73, "asymmetry": 0.27, "Vzz_axis": "along a", "isotope": "93Nb", "quadrupole_coupling_size_MHz": 5.65, "highest_NQR_line_MHz": 0.936}, "Ru1": {"Vzz_1e21_V_per_m2": -2.98, "asymmetry": 0.24, "isotope": "101Ru", "quadrupole_coupling_size_MHz": 33.2, "highest_NQR_line_MHz": 9.84}, "Ru2": {"Vzz_1e21_V_per_m2": 0.99, "asymmetry": 0.17, "isotope": "101Ru", "quadrupole_coupling_size_MHz": 11.0, "highest_NQR_line_MHz": 3.28}}}, "ground_state": {"method": "r²SCAN", "program": "dft", "energy_above_hull_meV_per_atom": 38, "magnetic_order": "none"}, "notes_on_the_results": {"notes": ["At Nb, a coarser mesh of k-points changes the gradient by 7%.", "By Löwdin's projections, Nb's d orbitals hold 4.09 electrons, and dxy + dx²−y² − (dxz + dyz)/2 − dz² is −0.01, with z along the axis of Vzz. These counts move charge from anions to cations, so they compare only between sites with like neighbours, and to about 0.03 electron. A positive imbalance makes Vzz more positive, but uneven p orbitals, which aren't counted, often outweigh it.", "At Zr, Ru1 and Ru2, a coarser mesh of k-points may change the gradient by up to a quarter, or by 0.04 × 10²¹ V/m² where it is small."]}, "run_times": {"this_property": ["r²SCAN single point with electric field gradients (6 atoms, 3,900 k-points): 18 s on 16 vCPUs (AMD EPYC).", "r²SCAN single point with electric field gradients (6 atoms, 1,920 k-points): 30 s on 4 vCPUs (AMD EPYC).", "r²SCAN single point (6 atoms, 864 k-points): 20 s on 4 vCPUs (AMD EPYC).", "Together these used 8.1 vCPU-minutes."]}}